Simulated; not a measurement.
{"formula": "Sc4CoPd2", "space_group": "R-3m", "property": "magnetic ordering temperature, exchange couplings and magnons", "method": {"name": "r²SCAN linear response, with a classical Monte Carlo", "program": "The DFT code and UppASD 6.0.2"}, "notes": ["The spins are turned slightly, with all the electrons free to relax, and the energy is mapped on E = −Σ J e·e over pairs of unit vectors, so a positive J favours parallel spins.", "The model leaves out anisotropy, which can hold a collinear order against a small gain.", "The Curie–Weiss temperature is much rougher than an ordering temperature, and can have the wrong sign where couplings compete.", "A coupling's neighbours are the number of such pairs that an atom of its first site has, on average.", "The remaining notes are on the crystal's structure and ground state.", "r²SCAN puts the magnetic metals Cr, Fe and Co too low in energy beside many of their compounds, so one that has been made can seem unstable, most of all where that element is among its competing phases.", "A non-collinear magnetic order, of which none was calculated, may be lower.", "r²SCAN can give a metal moments that are too large, or that the real one lacks, and can choose the wrong order."], "caution": "Some of these results are doubtful; see the notes after them.", "values": {"neel_temperature_K": null, "mean_field_temperature_K": null, "curie_weiss_temperature_K": -67, "model_keeps_the_order": false, "magnon_bandwidth_meV": null, "mean_spins_by_hirshfeld_partitioning_μB": {"Co": 1.15}, "chief_couplings": [{"pair": "Co–Co", "distance_Å": 4.55, "neighbours": 6, "spins": "67% opposed", "J_meV": -1.06}, {"pair": "Co–Co", "distance_Å": 7.89, "neighbours": 6, "spins": "67% opposed", "J_meV": -1.13}, {"pair": "Co–Co", "distance_Å": 7.91, "neighbours": 6, "spins": "67% opposed", "J_meV": -1.09}, {"pair": "Co–Co", "distance_Å": 9.11, "neighbours": 4, "spins": "parallel", "J_meV": 1.17}, {"pair": "Co–Co", "distance_Å": 9.11, "neighbours": 2, "spins": "parallel", "J_meV": 0.63}, {"pair": "Co–Co", "distance_Å": 9.13, "neighbours": 6, "spins": "parallel", "J_meV": 0.86}, {"pair": "Co–Co", "distance_Å": 10.2, "neighbours": 4, "spins": "parallel", "J_meV": -0.55}, {"pair": "Co–Co", "distance_Å": 10.2, "neighbours": 8, "spins": "opposed", "J_meV": -0.37}]}, "structure": {"cell": {"a": 4.555, "c": 22.385}, "sites": [["Sc", "6c", 0, 0, 0.1235], ["Sc", "6c", 0, 0, 0.3745], ["Co", "3a", 0, 0, 0], ["Pd", "6c", 0, 0, 0.2519]], "relaxed_in": "r²SCAN", "starting_structure": "a guess, made by putting other elements into a known structure and scaling its cell"}, "ground_state": {"method": "r²SCAN", "program": "dft", "energy_above_hull_meV_per_atom": 91, "magnetic_order": "antiferromagnetic"}, "notes_on_the_results": {"notes": ["In this calculation it is a metal. The spins of Co are given the atoms' own moments, by Hirshfeld's partitioning, since the DFT code's figure for the moment that turns with each is much smaller, or of the other sign. The magnons depend on that choice, and are rough.", "All of one atom's couplings add up to: Co +19.8 meV. In such a sum each counts as positive where it favours this order. The model fades them out between 12 and 24 Å, and each sum is of the faded ones, though the chief couplings are given whole. Pairs that the crystal's symmetry relates have different couplings in this order, which no Heisenberg model on a rigid lattice would give. The couplings are therefore averaged, and then add up to: Co +21.3 meV. In the model, parallel spins lie 19 meV per spin above this order, with the structure held.", "In the model this order is stable against every small turn, so no spiral, canting or other order lies lower. That is for the averaged couplings. With those that were calculated, a small turn lowers this order's energy markedly, so a canted state or another order may lie lower.", "In a classical Monte Carlo (UppASD) it orders at 68 K, against 82 K in mean field. Moments this small change their size as they turn, which the model leaves out, so the temperatures may be wrong by a factor of two or more. Couplings that oppose this order cancel 36% of those that favour it. The Monte Carlo's figure is sensitive to errors in that share.", "Magnons, by UppASD's linear spin-wave theory without anisotropy: their band is 47 meV wide, and long waves travel at 28 km/s. The higher magnons would be broadened by the electrons' spin flips. The model holds these small moments at a fixed size, so its magnons may be far off.", "Since the couplings that were calculated leave this order far from stable, neither its ordering temperatures nor its magnons count as values.", "The response is on a k-mesh of 378 points, with a smearing of 0.1 eV.", "A metal's distant couplings converge slowly. In our test on 142 metals of up to 16 atoms, by the force theorem, a k-mesh 1.5 times as fine, with the couplings faded out by 36 Å, changed the mean-field temperature by a median 1%. It changed those stiffnesses and magnon speeds that we would give as values by a median 3%, and one in ten by over 14%, and it reversed the order's stability against small turns in 9 of the metals."]}, "run_times": {"this_property": ["r²SCAN single point (14 atoms, 54 k-points, spin-polarised, light settings): 21 s on 4 vCPUs (AMD EPYC).", "r²SCAN single point with exchange couplings (14 atoms, 378 k-points, spin-polarised): 19 min on 16 vCPUs (Intel Xeon).", "UppASD, classical Heisenberg Monte Carlo temperature scan with the model's ground state and spin waves (2 spins and 428 couplings per cell, supercells of some thousands of spins): 3.2 min on 2 vCPUs (AMD EPYC).", "Together these used 5.3 vCPU-hours."]}}